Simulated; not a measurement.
{"material": "amorphous Sr₀.₆Hf₀.₄O₁.₄ on GaN", "family": "amorphous insulators on GaN and silicon carbide", "design": {"channel": "GaN", "host": "Sr", "guest": "Hf", "share": 0.4, "nitrogen": 0}, "what": "one cell of amorphous Sr₀.₆Hf₀.₄O₁.₄", "formula": "Hf17Sr25O59", "method": "Quenched from the melt with the learned potential PET-MAD, which also gave the vibrations, and relaxed with its cell in r²SCAN (our DFT code). The gap with vibrations is from one snapshot, so its difference from the gap at rest is noisy. A gap is at Γ. It passes over one filled level for every 20 anions, and up to as many empty ones that are spread over fewer than ten atoms. The optical permittivity is from r²SCAN in VASP.", "check_against_measurements": {"summary": "Barriers for holes were compared with 18 photoemission values from three groups, mostly of simple oxides on GaN. A change of insulator within one group's values was 0.63 eV off, against 1.03 eV for predicting no change, but among the metal oxides alone it was hardly better than predicting no change. Barriers for electrons failed the same check (1.6 eV off, no better than no change), and oxynitrides, the interface's own dipole and the other properties are unchecked.", "properties": {"barrier for holes": {"bar": "missed, with an error in a change of 0.63 eV, where 0.5 was allowed and predicting no change gives 1.03", "least_change_taken_as_resolved": "0.65 eV"}}, "failed": {"barrier for electrons": "an error in a change of 1.63 eV, against a bar of 0.50 and 1.60 for predicting no change"}}, "known_limit": "Against 12 measured cases on GaN and SiC, ten of this method's conduction edges were within about 0.8 eV, as often high as low. MgO's was about 3 eV too low, and that of an oxide of Al and Ti 1.5 eV too high. So a change in the barrier for electrons between insulators was no better than predicting none.", "caveats": ["By our own rule, a cell is partly crystallised if its cations' strongest Bragg peak is over half a perfect crystal's. Glassy ones have 0.15 to 0.4 of it, and some lie between.", "The hybrid's gaps of these glasses can miss those of real films by about 2 eV either way. Silica's is 9.9 eV against a measured 8.9 (Afanas'ev and Stesmans, 2000), and MgO's barriers on GaN are 2.3 eV for holes and 0.1 for electrons, against a measured 1.2 and 2.8 (Supardan and colleagues, 2019)."], "quench_ps": 13.8, "partly_crystallised": false, "density_g_cm3": 5.928, "optical_permittivity_zz": 3.341, "gap_ev": {"r2scan": 3.381, "hse06": 4.326, "dielectric_dependent_pbe0": 5.485, "dielectric_dependent_pbe0_with_vibrations": 5.544}, "cations": {"Hf": {"anions_around": 5.471, "median_bond_angstrom": 2.065}, "Sr": {"anions_around": 5.76, "median_bond_angstrom": 2.538}}, "largest_force_left_ev_angstrom": 0.048, "structure_from_learned_potential": {"lattice_angstrom": [[11.976, 0.0, 0.0], [0.0, 11.976, 0.0], [0.0, 0.0, 11.976]], "sites_fractional": [["O", 0.5894, 0.3128, 0.1731], ["Hf", 0.7234, 0.4265, 0.1515], ["Hf", 0.7225, 0.0687, 0.8377], ["Hf", 0.9264, 0.6108, 0.0091], ["O", 0.3167, 0.9026, 0.3775], ["O", 0.8606, 0.1416, 0.9258], ["Sr", 0.3642, 0.8636, 0.084], ["Hf", 0.6889, 0.2366, 0.3126], ["Hf", 0.9883, 0.1134, 0.8124], ["Sr", 0.8341, 0.0818, 0.1117], ["O", 0.7059, 0.9232, 0.9292], ["O", 0.8346, 0.5858, 0.3951], ["Hf", 0.1197, 0.413, 0.8122], ["Sr", 0.0389, 0.8642, 0.0625], ["O", 0.6386, 0.5653, 0.7912], ["O", 0.6576, 0.5787, 0.1915], ["O", 0.2653, 0.6898, 0.5081], ["O", 0.2115, 0.3486, 0.672], ["Sr", 0.582, 0.139, 0.5899], ["O", 0.799, 0.2108, 0.4361], ["Sr", 0.4294, 0.1304, 0.8418], ["Hf", 0.2326, 0.716, 0.3478], ["O", 0.0455, 0.0799, 0.6581], ["O", 0.6894, 0.4102, 0.3511], ["O", 0.6209, 0.1645, 0.9469], ["Sr", 0.9887, 0.5134, 0.2843], ["O", 0.653, 0.1014, 0.2209], ["Sr", 0.8604, 0.076, 0.5717], ["O", 0.5436, 0.3442, 0.6185], ["Hf", 0.6655, 0.6027, 0.3668], ["O", 0.6903, 0.7743, 0.658], ["O", 0.2559, 0.5063, 0.8783], ["Sr", 0.5336, 0.849, 0.8377], ["O", 0.5015, 0.5319, 0.3603], ["O", 0.4533, 0.7011, 0.7009], ["O", 0.2939, 0.4363, 0.121], ["O", 0.1008, 0.0236, 0.9032], ["Hf", 0.1875, 0.9894, 0.3164], ["O", 0.5725, 0.7105, 0.4866], ["Sr", 0.1703, 0.1843, 0.544], ["O", 0.865, 0.996, 0.7625], ["Sr", 0.1726, 0.4966, 0.5272], ["Sr", 0.8258, 0.8014, 0.8169], ["O", 0.3715, 0.1636, 0.6364], ["Sr", 0.1925, 0.6041, 0.0535], ["O", 0.7027, 0.7718, 0.3326], ["Hf", 0.5424, 0.1702, 0.0921], ["O", 0.3616, 0.3886, 0.4914], ["O", 0.2191, 0.8613, 0.6893], ["Hf", 0.5314, 0.4006, 0.4575], ["O", 0.5783, 0.0245, 0.7556], ["O", 0.5825, 0.9628, 0.4847], ["Sr", 0.4625, 0.0501, 0.3333], ["O", 0.4577, 0.0332, 0.134], ["O", 0.063, 0.3553, 0.4151], ["O", 0.3599, 0.9563, 0.8905], ["O", 0.8496, 0.8845, 0.4982], ["O", 0.2004, 0.3, 0.9272], ["O", 0.0061, 0.28, 0.8051], ["Hf", 0.5943, 0.6399, 0.6449], ["O", 0.1739, 0.5634, 0.3289], ["O", 0.4839, 0.49, 0.9865], ["O", 0.5353, 0.7246, 0.0061], ["O", 0.1922, 0.9599, 0.1553], ["O", 0.8125, 0.281, 0.2004], ["Sr", 0.6948, 0.8145, 0.1115], ["Sr", 0.8265, 0.4113, 0.5073], ["Sr", 0.9071, 0.7869, 0.3155], ["Sr", 0.6376, 0.3468, 0.8125], ["O", 0.7679, 0.6674, 0.981], ["Hf", 0.6877, 0.8398, 0.4901], ["Sr", 0.9797, 0.2035, 0.3195], ["O", 0.4013, 0.2321, 0.0283], ["Hf", 0.3452, 0.3856, 0.9657], ["O", 0.0657, 0.0449, 0.422], ["Hf", 0.3759, 0.3231, 0.657], ["O", 0.0104, 0.6691, 0.141], ["O", 0.0924, 0.5382, 0.7028], ["Hf", 0.6177, 0.5845, 0.9545], ["Sr", 0.2511, 0.6577, 0.7479], ["O", 0.025, 0.4922, 0.941], ["Sr", 0.4487, 0.5648, 0.173], ["O", 0.0279, 0.1791, 0.1339], ["O", 0.7055, 0.4349, 0.9877], ["O", 0.2191, 0.7781, 0.9363], ["O", 0.3137, 0.7106, 0.2011], ["O", 0.8715, 0.8978, 0.1595], ["O", 0.6486, 0.5159, 0.535], ["Sr", 0.2077, 0.1446, 0.0636], ["O", 0.7374, 0.1884, 0.7112], ["O", 0.9792, 0.738, 0.9167], ["O", 0.4281, 0.3322, 0.8149], ["Sr", 0.9471, 0.3152, 0.0114], ["Sr", 0.2607, 0.3567, 0.3036], ["Hf", 0.2127, 0.9103, 0.8444], ["O", 0.542, 0.238, 0.4034], ["O", 0.88, 0.4808, 0.1246], ["Sr", 0.3947, 0.8349, 0.5545], ["O", 0.1045, 0.8225, 0.3556], ["O", 0.2603, 0.1421, 0.323], ["Sr", 0.0629, 0.8882, 0.5556]]}, "structure_after_r2scan": {"lattice_angstrom": [[12.131, 0.164, 0.097], [0.164, 11.992, 0.015], [0.097, 0.015, 11.881]], "sites_fractional": [["O", 0.5917, 0.3112, 0.1713], ["Hf", 0.7221, 0.4266, 0.1549], ["Hf", 0.7249, 0.0705, 0.836], ["Hf", 0.9256, 0.6104, 0.013], ["O", 0.3155, 0.9005, 0.3744], ["O", 0.8581, 0.1435, 0.9236], ["Sr", 0.3668, 0.8619, 0.0825], ["Hf", 0.686, 0.2346, 0.3112], ["Hf", 0.988, 0.1138, 0.812], ["Sr", 0.8366, 0.0814, 0.1114], ["O", 0.7093, 0.9255, 0.9283], ["O", 0.8275, 0.5772, 0.398], ["Hf", 0.1244, 0.4114, 0.8175], ["Sr", 0.0408, 0.8613, 0.0623], ["O", 0.6409, 0.5674, 0.7927], ["O", 0.6533, 0.5797, 0.191], ["O", 0.2624, 0.6884, 0.5094], ["O", 0.2119, 0.3461, 0.6722], ["Sr", 0.5834, 0.139, 0.5886], ["O", 0.7953, 0.2104, 0.4351], ["Sr", 0.4303, 0.1304, 0.8456], ["Hf", 0.2293, 0.7153, 0.3482], ["O", 0.0444, 0.0838, 0.6554], ["O", 0.6827, 0.4084, 0.351], ["O", 0.6203, 0.1675, 0.9448], ["Sr", 0.987, 0.5092, 0.2879], ["O", 0.6557, 0.0997, 0.2199], ["Sr", 0.8624, 0.0756, 0.5692], ["O", 0.5411, 0.3432, 0.6161], ["Hf", 0.6619, 0.6043, 0.3675], ["O", 0.6879, 0.7748, 0.6605], ["O", 0.2563, 0.507, 0.8828], ["Sr", 0.5399, 0.8521, 0.8362], ["O", 0.4992, 0.5382, 0.3625], ["O", 0.4537, 0.7055, 0.7038], ["O", 0.2964, 0.4402, 0.1223], ["O", 0.1001, 0.0232, 0.9015], ["Hf", 0.1884, 0.9888, 0.3133], ["O", 0.5728, 0.7147, 0.488], ["Sr", 0.1702, 0.1862, 0.5416], ["O", 0.8681, 0.9959, 0.7608], ["Sr", 0.1715, 0.4954, 0.528], ["Sr", 0.8293, 0.8013, 0.8155], ["O", 0.3749, 0.1627, 0.6366], ["Sr", 0.1901, 0.6051, 0.0563], ["O", 0.7049, 0.771, 0.3331], ["Hf", 0.5449, 0.1683, 0.0924], ["O", 0.3597, 0.3886, 0.4902], ["O", 0.2197, 0.8633, 0.6878], ["Hf", 0.5274, 0.4025, 0.4559], ["O", 0.5827, 0.0284, 0.7568], ["O", 0.5812, 0.9634, 0.483], ["Sr", 0.4609, 0.0488, 0.3326], ["O", 0.4699, 0.025, 0.1302], ["O", 0.0753, 0.3481, 0.4108], ["O", 0.3607, 0.9557, 0.8876], ["O", 0.8466, 0.8842, 0.4983], ["O", 0.2142, 0.2976, 0.9222], ["O", 0.0127, 0.2789, 0.8122], ["Hf", 0.5934, 0.6424, 0.647], ["O", 0.167, 0.5674, 0.3304], ["O", 0.4892, 0.4883, 0.9834], ["O", 0.5369, 0.7266, 0.0072], ["O", 0.1928, 0.9607, 0.1509], ["O", 0.8112, 0.2793, 0.2005], ["Sr", 0.693, 0.8209, 0.1119], ["Sr", 0.8099, 0.4055, 0.5137], ["Sr", 0.9073, 0.7851, 0.3153], ["Sr", 0.6317, 0.3489, 0.8149], ["O", 0.7687, 0.6676, 0.981], ["Hf", 0.6876, 0.8405, 0.4911], ["Sr", 0.978, 0.2057, 0.3177], ["O", 0.4028, 0.2322, 0.0359], ["Hf", 0.3502, 0.3872, 0.9669], ["O", 0.0664, 0.0477, 0.4191], ["Hf", 0.3749, 0.3212, 0.656], ["O", 0.0066, 0.6675, 0.1451], ["O", 0.0985, 0.5386, 0.7087], ["Hf", 0.6216, 0.5858, 0.9579], ["Sr", 0.252, 0.6575, 0.7486], ["O", 0.0255, 0.4889, 0.9468], ["Sr", 0.4478, 0.5647, 0.1728], ["O", 0.0247, 0.1811, 0.1293], ["O", 0.7106, 0.4346, 0.9889], ["O", 0.2187, 0.7805, 0.9352], ["O", 0.3096, 0.7092, 0.1991], ["O", 0.8716, 0.8963, 0.158], ["O", 0.6412, 0.5162, 0.5359], ["Sr", 0.2042, 0.1465, 0.0604], ["O", 0.7383, 0.1908, 0.7082], ["O", 0.9796, 0.7348, 0.9193], ["O", 0.4294, 0.3307, 0.8137], ["Sr", 0.934, 0.3174, 0.0091], ["Sr", 0.2629, 0.3513, 0.3023], ["Hf", 0.2161, 0.9125, 0.8432], ["O", 0.5386, 0.2385, 0.4002], ["O", 0.8757, 0.4829, 0.1303], ["Sr", 0.393, 0.8303, 0.5507], ["O", 0.1036, 0.8257, 0.3546], ["O", 0.2623, 0.138, 0.3189], ["Sr", 0.0648, 0.8912, 0.5552]]}, "run_times": ["r²SCAN and HSE06 on the channel's crystal in our DFT code (4 atoms): 11 s on 16 vCPUs (Intel Xeon).", "melt, quench and vibrations of the glass with PET-MAD, 6 runs (101 atoms): 1,459 to 1,551 s each on 4 vCPUs (AMD EPYC).", "r²SCAN relaxation of the glass in our DFT code, 6 runs (101 atoms): 190 to 636 s each on 16 vCPUs (AMD EPYC, Intel Xeon).", "levels of the glass in our DFT code, once with HSE06 and twice with dielectric-dependent PBE0, 6 runs (101 atoms): 449 to 887 s each on 16 vCPUs (AMD EPYC, Intel Xeon).", "melt and quench of the insulator on the channel with PET-MAD, 10 runs (285 atoms): 770 to 1,426 s each on 16 vCPUs (AMD EPYC, Intel Xeon).", "r²SCAN relaxation of the stack in our DFT code, 10 runs (375 atoms): 594 to 1,557 s each on 16 vCPUs (AMD EPYC, Intel Xeon)."]}